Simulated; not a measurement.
{"formula": "Sc3Au2In3", "space_group": "P-62m", "property": "electric field gradients and quadrupole couplings", "method": {"name": "r²SCAN", "program": "dft", "known_error": "These runs use's own PAW data, which differ from the ground state's."}, "notes": ["The gradients are for atoms at rest. Vzz is the tensor's principal value of largest size. A coupling is the size of eQVzz/h, for the isotope's tabulated quadrupole moment Q (Stone, IAEA, INDC(NDS)-0833, 2021).", "Spin–orbit coupling is left out, which can move the gradients at and beside Au and In. In our tests it moved some heavy elements' by next to nothing, and Bi's in Bi₂Se₃ by over half."], "caution": "Some of these results are doubtful; see the notes after them.", "structure": {"cell": {"a": 7.557, "c": 3.411}, "sites": [["Sc", "3f", 0.4125, 0, 0], ["Au", "2d", "1/3", "2/3", 0.5], ["In", "3g", 0.7666, 0, 0.5]], "relaxed_in": "r²SCAN", "starting_structure": "a calculated one from the Open Quantum Materials Database"}, "values": {"sites": {"Sc": {"Vzz_1e21_V_per_m2": 2.52, "asymmetry": 0.74, "isotope": "45Sc", "quadrupole_coupling_size_MHz": 13.4, "highest_NQR_line_MHz": 2.71}, "Au": {"Vzz_1e21_V_per_m2": 7.37, "asymmetry": 0.0, "Vzz_axis": "along c", "isotope": "197Au", "quadrupole_coupling_size_MHz": 97.5, "highest_NQR_line_MHz": 48.8}, "In": {"Vzz_1e21_V_per_m2": -7.98, "asymmetry": 0.14, "isotope": "115In", "quadrupole_coupling_size_MHz": 149, "highest_NQR_line_MHz": 24.8}}}, "ground_state": {"method": "r²SCAN", "program": "dft", "energy_above_hull_meV_per_atom": 0, "magnetic_order": "none"}, "notes_on_the_results": {"notes": ["At Au, a coarser mesh of k-points changes the gradient by 8%.", "By Löwdin's projections in the DFT code, Au's d orbitals hold 9.55 electrons, and dxy + dx²−y² − (dxz + dyz)/2 − dz² is −0.04, with z along the axis of Vzz. These counts move charge from anions to cations, so they compare only between sites with like neighbours, and to about 0.03 electron. A positive imbalance makes Vzz more positive, but uneven p orbitals, which aren't counted, often outweigh it.", "The gradient at Au is less sure than the known error says. Those of linear gold(I) were 11 to 38% too small, and those of square-planar gold(III) up to 1.9 mm/s off, most of all where the measured one is near zero.", "At Sc and In, a coarser mesh of k-points may change the gradient by up to a quarter, or by 0.04 × 10²¹ V/m² where it is small."]}, "run_times": {"this_property": ["r²SCAN single point with electric field gradients (8 atoms, 2,904 k-points): 75 s on 4 vCPUs (Intel Xeon).", "r²SCAN single point with electric field gradients on a coarser k-mesh as a check (8 atoms, 1,539 k-points): 51 s on 4 vCPUs (Intel Xeon).", "r²SCAN single point (8 atoms, 735 k-points): 32 s on 4 vCPUs (AMD EPYC).", "Together these used 11 vCPU-minutes."]}}